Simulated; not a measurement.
{"formula": "Cu3TaNbO8", "space_group": "P1", "property": "relaxed structure and formation energy", "method": {"name": "r²SCAN+U (U = 3 eV on Cu)", "program": "dft", "known_error": "On oxides, oxysalts and halides of mono- and divalent Cu in our tests, each left out of the fit of its elements' energies, it missed measured formation enthalpies by 0.02 eV per atom on average. Its competing phases and elements may have used any of our builds. Put on one zero, their energies agreed within 0.13 meV per atom in nine of ten, but about one magnetic run in fifty ended in another state."}, "notes": ["A learned potential took the relaxation's first steps, and DFT finished it. No distortion of lower symmetry was looked for, except any that an order of spins or orbitals brings, so the crystal may be unstable against one.", "The values with spin–orbit coupling rest on a further run, with no atom moved and the spins started along c. All the others leave it out.", "The hull is built from a list of measured and predicted phases of these elements, in the same method. Most of those were relaxed by a learned potential and then loosely by DFT, which in a few left the potential's cell as it was.", "The energies of the metals with a U, and of O₂, F₂ and Cl₂, each have a shift that is fitted to measured formation enthalpies.", "A label such as Cu1 counts that element's sites, in the structure's order.", "Our list of phases has no other structure of this formula, so none was compared.", "The relaxed crystal is itself among the listed phases, one from the Materials Project.", "Its gap is called direct or indirect in the zone of the magnetic cell, which is twice as large as the crystal's primitive cell and folds its bands.", "In our tests on ten oxides and oxychlorides of divalent Cu, the gap in r²SCAN with a U missed measured ones by 0.4 eV on average, and was from 1.0 too narrow to 0.4 too wide.", "r²SCAN+U can choose the wrong magnetic order, or give one to a crystal that really has none."], "caution": "Some of these results are doubtful; see the notes after them.", "structure": {"cell": {"a": 5.195, "b": 5.472, "c": 6.019, "alpha": 73.27, "beta": 83.02, "gamma": 66.13}, "sites": [["Cu", "1a", 0, 0, 0], ["Cu", "1a", 0.0803, 0.8533, 0.5279], ["Cu", "1a", 0.5393, 0.9269, 0.7649], ["Ta", "1a", 0.317, 0.3888, 0.1139], ["Nb", "1a", 0.7619, 0.4645, 0.4178], ["O", "1a", 0.1785, 0.1872, 0.3966], ["O", "1a", 0.2762, 0.1834, 0.9326], ["O", "1a", 0.301, 0.7233, 0.8651], ["O", "1a", 0.3687, 0.6122, 0.3603], ["O", "1a", 0.7111, 0.2358, 0.1673], ["O", "1a", 0.7798, 0.1282, 0.664], ["O", "1a", 0.8039, 0.6698, 0.5963], ["O", "1a", 0.9029, 0.6618, 0.1338]], "relaxed_in": "r²SCAN+U (U = 3 eV on Cu)", "before_relaxation": {"source": "a calculated one from the Materials Project", "space_group": "P1", "cell": {"a": 5.253, "b": 5.498, "c": 6.127, "alpha": 73.47, "beta": 82.47, "gamma": 66.37}, "sites": [["Cu", "1a", 0, 0, 0], ["Cu", "1a", 0.0787, 0.8559, 0.5209], ["Cu", "1a", 0.5386, 0.9282, 0.7618], ["Ta", "1a", 0.3169, 0.3901, 0.1118], ["Nb", "1a", 0.7588, 0.467, 0.4126], ["O", "1a", 0.1764, 0.1892, 0.3924], ["O", "1a", 0.2779, 0.1823, 0.9313], ["O", "1a", 0.3011, 0.7251, 0.8631], ["O", "1a", 0.3663, 0.6132, 0.3558], ["O", "1a", 0.708, 0.2382, 0.1622], ["O", "1a", 0.7798, 0.1273, 0.6603], ["O", "1a", 0.8005, 0.6751, 0.5913], ["O", "1a", 0.9051, 0.6622, 0.1284]]}}, "values": {"formation_energy_eV_per_atom": -2.027, "energy_above_hull_meV_per_atom": 20, "band_gap_eV": 1.85, "gap_is_direct": false, "least_direct_gap_eV": 1.93, "density_g_per_cm3": 6.57, "volume_Å3_per_atom": 11.53, "magnetic_order": "antiferromagnetic", "kind_of_order_is_decided_in_this_method": true, "net_moment_μB_per_formula_unit": 0.0, "formation_energy_with_spin_orbit_eV_per_atom": -2.026, "band_gap_with_spin_orbit_eV": 1.84, "dimensions_of_bonding": 3, "is_polar": true, "nearest_neighbours_Å": {"Nb–O": 1.85, "Ta–O": 1.86, "Cu–O": 1.92}, "neighbours": {"Cu1 and Cu2": "5 O at 1.93 to 2.24 Å [distorted CuO₅ square pyramid; 1 more O at 2.81 to 2.82 Å]", "Cu3": "6 O (4 at 1.92 to 1.95 and 2 at 2.74 to 2.75 Å) [CuO₄ square, angles 85 to 95°]", "Ta": "6 O at 1.86 to 2.27 Å [TaO₆ octahedron, uneven bonds, angles 76 to 103°]", "Nb": "6 O at 1.85 to 2.32 Å [NbO₆ octahedron, uneven bonds, angles 75 to 105°]", "O1 and O8": "1 Ta at 1.97 to 2.08 Å, 2 Cu (1 at 2.01 to 2.03 and 1 at 2.74 to 2.75 Å) and 1 Nb at 1.97 to 2.09 Å", "O2": "1 Ta at 1.86 Å and 2 Cu at 1.95 and 2.00 Å", "O3": "3 Cu (1 at 1.92, 1 at 1.97 and 1 at 2.24 Å) and 1 Ta at 1.98 Å", "O4": "1 Nb at 1.90 Å, 1 Cu at 1.95 Å (Nb–O–Cu 125°) and 1 Ta at 2.27 Å", "O5": "1 Ta at 1.90 Å, 1 Cu at 1.93 Å (Ta–O–Cu 126°) and 1 Nb at 2.32 Å", "O6": "3 Cu (1 at 1.92, 1 at 1.97 and 1 at 2.23 Å) and 1 Nb at 1.98 Å", "O7": "1 Nb at 1.85 Å and 2 Cu at 1.95 and 2.01 Å"}, "shortest_distances_of_other_pairs_Å": {"Cu–Cu": 2.91, "Cu–Ta": 2.98, "Cu–Nb": 2.98, "Ta–Nb": 3.17}, "lowest_mixture_of_other_formulas": [{"formula": "CuNb2O6", "space_group": "P2_1/c", "share_of_atoms": 0.346, "formation_energy_eV_per_atom": -2.517, "structure_is_from": "the Materials Project"}, {"formula": "CuTa2O6", "space_group": "Pmmm", "share_of_atoms": 0.346, "formation_energy_eV_per_atom": -2.673, "structure_is_from": "OQMD"}, {"formula": "CuO", "space_group": "C2/c", "share_of_atoms": 0.308, "formation_energy_eV_per_atom": -0.813, "structure_is_from": "the Materials Project"}], "energy_above_that_mixture_meV_per_atom": 20}, "notes_on_the_results": {"notes": ["Through its 5 O, Cu1 shares edges with 3 Cu and 1 Ta, and corners with 2 Ta and 3 Nb. Through its 5 O, Cu2 shares edges with 3 Cu and 1 Nb, and corners with 3 Ta and 2 Nb. Through its 6 O, Cu3 shares edges with 4 Cu, and corners with 4 Ta and 4 Nb. Through its 6 O, Ta shares edges with 1 Cu and 2 Nb, and corners with 9 Cu. Through its 6 O, Nb shares edges with 1 Cu and 2 Ta, and corners with 9 Cu.", "The formation energy is relative to Cu's fitted energy, bcc Ta, bcc Nb and O₂'s fitted energy.", "Occupations of the d shells' natural orbitals, out of 1 for each spin, with U = 3 eV on Cu: Cu1, majority 1.00 × 3, 0.99 × 2 and minority 1.00 × 3, 0.99, 0.32; Cu2, majority 1.00 × 3, 0.99 × 2 and minority 1.00 × 3, 0.99, 0.32; Cu3, majority 1.00 × 2, 0.99, 0.98 × 2 and minority 1.00 × 2, 0.99, 0.98, 0.32.", "The electrons with a U may settle in several states, and this is the lowest that a search found in this cell."]}, "run_times": {"relaxation_and_ground_state": ["The learned potential PET-MAD, first guess at the structure, which DFT may not use (13 atoms): 12 s on 4 vCPUs (Intel Xeon).", "r²SCAN+U single point, 10 runs: from 14 s (13 atoms, 75 k-points, light settings) to 34 s (13 atoms, 72 k-points, spin-polarised, light settings) on 4 vCPUs (AMD EPYC), summing to 4.3 min.", "r²SCAN+U single point, 35 runs (spin-polarised): from 11 s (13 atoms, 80 k-points, light settings) to 83 s (26 atoms, 144 k-points) on 16 vCPUs (AMD EPYC), summing to 13 min.", "r²SCAN+U search for the lowest filling of the orbitals, 2 runs (spin-polarised, light settings): 27 s (26 atoms, 12 k-points) and 78 s (13 atoms, 3×3×3 k-mesh) on 4 vCPUs (AMD EPYC).", "r²SCAN+U relaxation (13 atoms, 72 k-points, spin-polarised, 7 steps): 24 s on 16 vCPUs (AMD EPYC).", "r²SCAN+U single point with band energies, 4 runs (26 atoms, spin-polarised): from 15 s (24 k-points, bands at 13 k-points) to 1.8 min (144 k-points, bands at 146 k-points) on 16 vCPUs (AMD EPYC), summing to 4.7 min.", "r²SCAN+U+SOC single point with band energies (26 atoms, 24 k-points, bands at 13 k-points): 39 s on 16 vCPUs (AMD EPYC).", "Together these used 5.4 vCPU-hours."]}}